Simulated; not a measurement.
{"material": "amorphous SiO₂/largely crystalline HfO₂ with an oxide layer of 75% Ho and 25% Ba", "family": "dipole layers between amorphous silica and largely crystalline hafnia", "design": {"dopant": "Ba", "codopant": "Ho", "share": 75}, "added_cations_1e14_per_cm2": {"Ba": 1.81, "Ho": 5.44}, "method": "Learned potentials made this structure. NEP89 quenched the two films, and PET-MAD relaxed them, and then, with every mass set to 25 u, melted the middle of the stack at 5000 K, held it at 3200 K for 4.5 ps, cooled it to 1400 K in 9 ps and then to 100 K, and relaxed it. r²SCAN in our DFT code at 500 eV (PAW, Γ point, dipole correction) then relaxed it for up to 12 steps, towards 0.12 eV/Å. Atoms tagged 0 stayed where the potentials put them, and those tagged 2 moved as one body. The undoped stacks' and crystalline oxides' values were calculated beforehand in our DFT code, with the same PAW files. A threshold shift is the vacuum step of a blank, which is the same stack with a layer of HfO₂, less this stack's. The learned potential is poor for open 4f shells, so it melted Y in place of Ho, and only the DFT relaxation tells the two apart. There Ho is trivalent, with its 4f electrons held in the core, so their levels are left out of the gap.", "check_against_measurements": "This method missed its check: for six elements, differences between mean shifts were 0.32 V off, where 0.25 was allowed and predicting no change gives 0.44. That supports a large change's direction, and not its size. The other quantities are unchecked. No measured shift was compared for Ba. No measured shift was compared for Ho.", "limits": "There is no silicon channel, gate metal or fixed charge, and the layer was put at the interface by hand. The potentials have no explicit long-range electrostatics. PET-MAD's energies favour large dipoles more than r²SCAN's do, so it probably exaggerates differences between layers. The slab's free faces can set its gap. The melt's height is fixed by an assumed volume for each oxide, which the added thickness mostly repeats.", "note": "This is one small glass. Its step scatters from glass to glass by 0.6 to 1.2 V, depending on the layer, so only the mean of many is a prediction. A state's shares are as our DFT code divides it among the atoms, and another division would give other shares.", "caution": "Some of these results are doubtful; see the notes after them.", "zero_of_the_shifts": "The blank only adds HfO₂ to HfO₂, which should shift nothing, yet its vacuum step lies 0.26 ± 0.05 V from that of the stack with no layer, for an unknown cause. So the zero of these shifts is unsure by about that much, and those from the blank were mostly more negative than the measured ones.", "threshold_shift_of_all_cells_V": {"mean": -0.553, "standard_error": 0.078, "cells": 128, "mean_from_the_stack_with_no_layer": -0.289}, "r2SCAN": {"vacuum_step_hafnia_less_silica_eV": -0.866, "slab_gap_eV": 4.477, "highest_filled_state_shares": {"Si": 0.0, "O": 0.93, "Hf": 0.03, "Ho": 0.01, "Ba": 0.03}, "lowest_empty_state_shares": {"Si": 0.0, "O": 0.41, "Hf": 0.57, "Ho": 0.01, "Ba": 0.0}, "threshold_shift_V": -1.155, "largest_force_left_eV_per_angstrom": 0.131, "dopants": {"Ba": {"effective_coordination_number": 6.36, "oxygen_bond_angstrom": 2.752, "share_of_its_oxygens_on_Si": 0.5, "share_of_its_oxygens_on_Hf": 0.57}, "Ho": {"effective_coordination_number": 5.24, "oxygen_bond_angstrom": 2.25, "share_of_its_oxygens_on_Si": 0.44, "share_of_its_oxygens_on_Hf": 0.63}}, "Si_O_Si_bridges": 40, "oxygens_on_one_Si": 16, "O_O_bonds": 0}, "structure_from_the_learned_potentials": {"cell_angstrom": [10.5, 10.5, 29.0], "elements": "Si O O Si O O Si O O O O O O O O O O O Si Si O Si O O O O Si Si O O Si O O Si Si O Si O Si Si O O O O Si Si O O O O O O O Si Si O O O Si Si Si O O Si O O O Si O O O Si O Hf Hf O Hf O O O Hf O O Hf O O O O O O Hf Hf Hf O O O O Hf O Hf Hf O O Hf Hf O O Hf O Hf Hf O Hf O Hf O Hf O O O O O Hf O O Hf O O O Hf O O O O O O O O O O O Hf O Hf O O O Ho Ho O O Ho Ba O O O Ho O Ba O O Ho Ho", "tags": "1101100101110010011011110110010001000101000001111001001000110110100010101112221221122122211212112222111212211222211211112211221211212112212211121111111111111111111", "positions_angstrom": [[3.922, 9.705, 11.386], [3.535, 6.617, 9.718], [6.627, 9.704, 5.308], [9.225, 0.291, 10.565], [2.612, 0.096, 11.691], [6.718, 4.893, 7.502], [4.509, 2.993, 8.215], [5.886, 2.931, 9.09], [7.6, 8.615, 7.6], [4.09, 4.198, 16.603], [1.467, 2.291, 10.804], [6.752, 7.487, 9.953], [5.556, 5.339, 5.164], [1.045, 4.351, 5.825], [4.221, 9.821, 9.782], [8.348, 3.036, 8.165], [1.243, 9.675, 5.439], [9.935, 4.359, 13.262], [7.202, 6.203, 10.887], [0.204, 8.68, 6.215], [3.433, 8.192, 11.709], [3.665, 7.654, 17.932], [0.973, 1.35, 13.327], [9.251, 7.637, 9.359], [4.457, 6.346, 7.284], [8.816, 0.789, 12.038], [2.59, 7.044, 10.953], [7.862, 9.688, 6.385], [9.864, 2.401, 6.128], [7.482, 4.876, 9.99], [4.021, 10.445, 8.324], [7.293, 3.114, 5.717], [2.915, 6.08, 5.191], [0.342, 2.736, 9.671], [3.371, 5.82, 8.347], [4.822, 3.277, 6.635], [7.117, 3.914, 8.745], [10.47, 9.712, 10.436], [1.555, 5.878, 6.081], [6.314, 4.953, 13.372], [3.652, 4.265, 8.764], [3.831, 10.454, 5.204], [1.917, 5.953, 7.662], [3.85, 1.557, 8.414], [6.113, 4.17, 6.163], [2.098, 1.561, 12.106], [2.026, 5.934, 11.952], [8.473, 6.68, 11.764], [5.176, 10.138, 12.31], [1.891, 1.73, 6.057], [5.171, 9.845, 7.343], [10.19, 4.082, 10.184], [8.015, 0.734, 6.873], [0.844, 2.901, 6.561], [1.004, 0.816, 14.931], [9.223, 9.119, 5.707], [2.683, 10.059, 7.489], [0.941, 3.118, 8.175], [0.137, 8.494, 9.386], [7.83, 8.45, 9.19], [2.395, 0.167, 6.002], [1.188, 7.508, 10.146], [7.124, 1.191, 14.663], [8.362, 2.306, 6.694], [1.422, 9.788, 15.341], [4.749, 7.971, 5.285], [0.517, 7.113, 5.823], [4.431, 6.442, 5.67], [7.971, 9.917, 9.901], [0.293, 8.938, 7.822], [9.781, 1.496, 9.627], [5.069, 9.499, 5.744], [1.969, 1.839, 15.729], [6.366, 1.884, 19.549], [0.674, 9.107, 19.522], [3.666, 9.115, 22.016], [4.784, 7.367, 22.305], [6.149, 0.364, 23.777], [5.082, 7.358, 20.312], [3.665, 5.62, 22.017], [4.782, 0.366, 22.302], [7.493, 5.73, 14.178], [9.58, 5.611, 18.073], [7.447, 9.109, 23.406], [3.666, 2.118, 22.015], [4.538, 9.022, 18.178], [8.917, 5.613, 22.017], [6.193, 2.11, 21.819], [8.591, 0.36, 23.828], [3.457, 7.244, 16.359], [6.387, 0.79, 16.45], [2.199, 9.114, 23.41], [8.526, 3.861, 17.817], [3.342, 3.867, 23.829], [6.046, 5.824, 11.982], [6.823, 5.296, 17.488], [8.591, 3.858, 23.826], [4.781, 3.868, 22.303], [8.596, 7.361, 23.834], [7.444, 2.109, 23.403], [3.586, 4.066, 18.473], [9.214, 7.418, 15.584], [2.031, 5.194, 18.73], [2.196, 2.116, 23.405], [0.373, 5.59, 19.598], [0.9, 3.866, 23.779], [8.918, 9.109, 22.016], [5.962, 9.169, 19.74], [3.344, 2.366, 12.746], [10.035, 7.361, 22.308], [10.031, 3.861, 22.303], [0.947, 9.104, 21.825], [7.446, 5.61, 23.406], [7.615, 1.999, 17.529], [5.26, 5.896, 16.224], [3.348, 7.368, 23.836], [0.799, 2.006, 19.624], [5.126, 1.717, 17.945], [4.536, 6.233, 18.287], [4.973, 0.402, 20.247], [6.195, 9.107, 21.821], [6.154, 7.361, 23.779], [9.422, 5.418, 14.876], [7.632, 9.735, 16.757], [6.15, 3.864, 23.777], [2.196, 5.616, 23.409], [10.205, 0.323, 20.181], [0.943, 2.11, 21.821], [4.891, 4.052, 20.011], [8.015, 7.79, 17.165], [6.194, 5.611, 21.821], [9.958, 8.781, 17.89], [0.944, 5.61, 21.823], [1.328, 0.208, 18.369], [10.355, 3.796, 20.238], [3.342, 0.367, 23.827], [8.916, 2.108, 22.013], [7.247, 7.548, 19.054], [0.905, 7.36, 23.784], [0.9, 0.366, 23.778], [7.389, 3.803, 19.549], [6.219, 5.732, 19.578], [7.342, 0.145, 19.344], [10.032, 0.36, 22.304], [2.587, 2.398, 18.836], [0.824, 5.954, 15.258], [8.866, 3.8, 15.803], [9.424, 0.487, 17.468], [0.982, 7.83, 16.236], [10.296, 7.406, 20.214], [2.136, 7.958, 18.494], [8.842, 2.25, 13.716], [7.192, 8.412, 13.566], [6.61, 3.372, 13.151], [5.0, 5.248, 14.306], [10.083, 2.479, 18.139], [10.375, 5.638, 11.453], [9.92, 1.0, 15.327], [2.482, 4.296, 14.352], [6.387, 7.549, 16.017], [4.652, 0.648, 15.481], [5.235, 1.502, 13.474], [3.168, 0.796, 17.219]]}, "structure_after_r2SCAN": {"cell_angstrom": [10.5, 10.5, 29.0], "elements": "Si O O Si O O Si O O O O O O O O O O O Si Si O Si O O O O Si Si O O Si O O Si Si O Si O Si Si O O O O Si Si O O O O O O O Si Si O O O Si Si Si O O Si O O O Si O O O Si O Hf Hf O Hf O O O Hf O O Hf O O O O O O Hf Hf Hf O O O O Hf O Hf Hf O O Hf Hf O O Hf O Hf Hf O Hf O Hf O Hf O O O O O Hf O O Hf O O O Hf O O O O O O O O O O O Hf O Hf O O O Ho Ho O O Ho Ba O O O Ho O Ba O O Ho Ho", "tags": "1101100101110010011011110110010001000101000001111001001000110110100010101112221221122122211212112222111212211222211211112211221211212112212211121111111111111111111", "positions_angstrom": [[3.808, 9.695, 11.379], [3.52, 6.632, 9.708], [6.627, 9.704, 5.308], [9.139, 0.33, 10.513], [2.556, 0.135, 11.775], [6.718, 4.893, 7.502], [4.509, 2.993, 8.215], [5.882, 2.946, 9.104], [7.6, 8.615, 7.6], [3.85, 4.566, 16.185], [1.428, 2.161, 10.577], [6.742, 7.492, 9.916], [5.556, 5.339, 5.164], [1.045, 4.351, 5.825], [4.09, 9.785, 9.77], [8.348, 3.036, 8.165], [1.243, 9.675, 5.439], [9.597, 4.425, 12.844], [7.103, 6.209, 10.867], [0.204, 8.68, 6.215], [3.31, 8.188, 11.725], [3.404, 8.104, 17.298], [0.695, 1.508, 13.07], [9.25, 7.64, 9.424], [4.457, 6.346, 7.284], [8.641, 0.857, 11.937], [2.528, 7.033, 10.915], [7.862, 9.688, 6.385], [9.864, 2.401, 6.128], [7.545, 4.918, 9.958], [4.021, 10.445, 8.324], [7.293, 3.114, 5.717], [2.915, 6.08, 5.191], [0.264, 2.691, 9.59], [3.371, 5.82, 8.347], [4.822, 3.277, 6.635], [7.117, 3.914, 8.745], [10.397, 9.751, 10.45], [1.555, 5.878, 6.081], [5.795, 5.036, 13.1], [3.652, 4.265, 8.764], [3.831, 10.454, 5.204], [1.917, 5.953, 7.662], [3.85, 1.557, 8.414], [6.113, 4.17, 6.163], [1.939, 1.617, 11.995], [1.839, 5.889, 11.778], [8.295, 6.632, 11.92], [5.106, 10.18, 12.187], [1.891, 1.73, 6.057], [5.171, 9.845, 7.343], [10.128, 4.038, 10.089], [8.015, 0.734, 6.873], [0.844, 2.901, 6.561], [0.634, 1.013, 14.672], [9.223, 9.119, 5.707], [2.683, 10.059, 7.489], [0.941, 3.118, 8.175], [0.119, 8.556, 9.388], [7.816, 8.443, 9.179], [2.395, 0.167, 6.002], [1.196, 7.588, 10.073], [6.83, 1.229, 14.284], [8.362, 2.306, 6.694], [1.074, 9.987, 14.953], [4.749, 7.971, 5.285], [0.517, 7.113, 5.823], [4.431, 6.442, 5.67], [7.913, 9.907, 9.876], [0.293, 8.938, 7.822], [9.69, 1.465, 9.508], [5.069, 9.499, 5.744], [1.578, 2.062, 15.458], [6.002, 2.349, 19.041], [0.458, 9.491, 19.005], [3.29, 9.547, 21.442], [4.408, 7.799, 21.731], [5.773, 0.796, 23.204], [4.684, 7.821, 19.732], [3.289, 6.052, 21.443], [4.406, 0.798, 21.729], [6.761, 5.841, 14.146], [9.16, 6.07, 17.53], [7.071, 9.541, 22.832], [3.29, 2.55, 21.441], [4.307, 9.474, 17.528], [8.541, 6.045, 21.443], [5.817, 2.542, 21.245], [8.215, 0.792, 23.254], [3.09, 7.616, 15.774], [6.033, 0.996, 16.098], [1.823, 9.546, 22.836], [8.227, 4.196, 17.274], [2.966, 4.3, 23.255], [5.778, 5.811, 11.663], [6.58, 5.836, 16.978], [8.215, 4.29, 23.253], [4.405, 4.3, 21.729], [8.22, 7.794, 23.26], [7.068, 2.541, 22.83], [3.173, 4.645, 17.965], [8.795, 7.751, 15.062], [1.566, 5.767, 17.984], [1.82, 2.548, 22.831], [-0.025, 6.024, 19.029], [0.524, 4.298, 23.205], [8.542, 9.541, 21.442], [5.653, 9.58, 19.172], [3.087, 2.574, 12.574], [9.659, 7.793, 21.734], [9.655, 4.293, 21.73], [0.571, 9.537, 21.252], [7.07, 6.042, 22.832], [7.254, 2.384, 16.954], [4.997, 6.25, 15.579], [2.972, 7.8, 23.262], [0.478, 2.406, 19.085], [4.817, 2.109, 17.465], [4.25, 6.682, 17.697], [4.615, 0.793, 19.679], [5.819, 9.54, 21.248], [5.778, 7.794, 23.205], [8.939, 5.781, 14.179], [7.279, 9.955, 16.467], [5.774, 4.296, 23.203], [1.82, 6.048, 22.835], [9.802, 0.714, 19.579], [0.567, 2.542, 21.247], [4.511, 4.504, 19.476], [7.646, 7.902, 16.706], [5.818, 6.043, 21.247], [9.768, 9.148, 17.389], [0.568, 6.042, 21.249], [1.191, 0.645, 18.093], [9.982, 4.225, 19.653], [2.966, 0.799, 23.254], [8.54, 2.541, 21.439], [6.946, 7.946, 18.657], [0.529, 7.793, 23.21], [0.524, 0.798, 23.204], [7.019, 4.226, 18.972], [5.872, 6.178, 19.036], [7.03, 0.628, 18.838], [9.656, 0.792, 21.73], [2.226, 2.953, 18.306], [0.318, 6.3, 14.584], [8.568, 4.183, 15.281], [8.925, 0.75, 17.274], [0.65, 8.075, 15.779], [9.967, 7.825, 19.673], [1.934, 8.441, 17.965], [8.519, 2.491, 13.528], [7.311, 9.186, 13.363], [6.258, 3.493, 12.956], [4.379, 5.392, 13.79], [9.72, 2.811, 17.617], [10.234, 5.705, 11.166], [9.556, 1.224, 15.061], [1.993, 4.428, 14.138], [6.0, 7.974, 15.561], [4.313, 0.966, 15.103], [4.945, 1.647, 13.16], [2.911, 1.2, 16.884]]}, "notes_on_the_results": {"known_limit": "Where our DFT code holds a lanthanide's 4f shell in the core, it uses pslibrary's PAW files with an added f projector. That projector was set by agreement with VASP, so a repeat in VASP isn't wholly independent. "}, "run_times": ["melt and quench of 2 cells with the learned potential PET-MAD, 64 runs (163 atoms): 2,783 to 5,676 s each on 4 vCPUs (AMD EPYC, Intel Xeon).", "r²SCAN relaxation in our DFT code, 128 runs (163 atoms): 131 to 1,271 s each on 16 vCPUs (AMD EPYC, Intel Xeon).", "HSE06 single point in our DFT code, 4 runs (163 atoms): 660 to 1,453 s each on 16 vCPUs (Intel Xeon)."]}